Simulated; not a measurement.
{"formula": "Pb2(C2O4)Cl2", "space_group": "C2/m", "property": "elastic stiffness", "method": {"name": "r²SCAN, from the stresses under strains of about 1% with the atoms relaxed, at 0 K", "program": "dft", "known_error": "In our tests of r²SCAN on semiconductors and insulators without moments, the bulk modulus was typically 6% from the measured one (167 crystals), and the shear modulus 4%, mostly too high (57)."}, "notes": ["The constants are the independent ones, in Voigt's notation, with x along a and y in the plane of a and b.", "The first three moduli are a polycrystal's, as Hill's means of Reuss's and Voigt's bounds, and they give the sound speeds and the Debye temperature. The hydrostatic bulk modulus is a single crystal's, in the limit of zero pressure. The minimum conductivity is Cahill's estimate of what vibrations alone would carry in the same solid fully disordered, at high temperature, and isn't the crystal's.", "An elastically stable crystal can still have unstable vibrations.", "The values leave out spin–orbit coupling.", "The remaining notes are on the crystal's structure and ground state.", "The gap in r²SCAN is typically 20 to 30% too narrow, by our tests."], "structure": {"cell": {"a": 5.933, "b": 5.902, "c": 9.474, "beta": 95.64}, "sites": [["Pb", "4i", 0.2332, 0, 0.2758], ["C", "4g", 0, 0.3686, 0], ["O", "8j", 0.057, 0.2708, 0.8914], ["Cl", "4i", 0.2718, 0, 0.6164]], "relaxed_in": "r²SCAN", "starting_structure": "a calculated one from the Materials Project"}, "values": {"bulk_modulus_GPa": 36.2, "shear_modulus_GPa": 19.2, "young_modulus_GPa": 48.8, "poisson_ratio": 0.28, "elastically_stable": true, "elastic_constants_GPa": {"C11": 70.4, "C12": 19.3, "C13": 26.7, "C22": 69.8, "C23": 18.3, "C33": 58.2, "C44": 17.6, "C55": 20.1, "C66": 15.2, "C15": -0.2, "C25": 2.2, "C35": 1.0, "C46": 0.3}, "density_g_per_cm3": 5.77, "hydrostatic_bulk_modulus_GPa": 36.0, "bulk_modulus_bounds_GPa": [36.0, 36.3], "shear_modulus_bounds_GPa": [18.8, 19.5], "universal_anisotropy_index": 0.2, "bulk_over_shear_modulus": 1.89, "young_moduli_along_x_y_z_GPa": [56.2, 61.8, 46.2], "linear_compressibilities_along_x_y_z_per_TPa": [7.51, 9.47, 10.8], "longitudinal_sound_speed_km_per_s": 3.27, "transverse_sound_speed_km_per_s": 1.82, "mean_sound_speed_km_per_s": 2.03, "debye_temperature_K": 237, "minimum_lattice_thermal_conductivity_W_per_m_K": 0.59}, "ground_state": {"method": "r²SCAN", "program": "dft", "energy_above_hull_meV_per_atom": 49, "magnetic_order": "none"}, "run_times": {"this_property": ["r²SCAN relaxation in a fixed cell for the elastic constants, 9 runs (10 atoms, 128 k-points): from 7 s (1 step) to 18 s (6 steps) on 16 vCPUs (AMD EPYC), summing to 2.0 min."]}}